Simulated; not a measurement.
{"formula": "Mg4Se3S", "space_group": "Pmn2_1", "property": "Seebeck coefficient against doping and temperature", "of": {"carriers": "holes"}, "method": {"name": "Boltzmann equation at a constant relaxation time, on HSE06's bands with spin–orbit coupling, as our own script fitted them to its levels and r²SCAN's", "program": "The DFT code and BoltzTraP2 26.3.1", "known_error": "In our only tests with gaps over 1 eV in r²SCAN, on three oxides and TiCoSb, whose gaps reach 2.2 eV, it fell short of all 14 measured coefficients, typically by a third. Our checks add no k-points between the lines that a note describes, so a value can occasionally be off by several times what they show, above all where many bands cross near an edge, as in a supercell."}, "notes": ["Each mass is that of one parabolic band with as many holes and the same conductivity or Seebeck coefficient.", "The values without an axis are for grains of all orientations side by side.", "While one sign of carrier conducts, the coefficient depends on how the relaxation time changes with energy, and not on its length. The second set of values has scattering in proportion to the density of states, which in doped crystals missed measurements by more, nearly always falling short, and sometimes had the wrong sign.", "The highest power factor is sought among the dopings of 10¹⁷ to 10²¹ per cm³ that give the coefficient the carriers' own sign, and leave the Fermi level within 0.5 eV of the gap.", "Doping only moves the Fermi level in the static crystal's bands, which is crude at 10²¹ per cm³. Phonon drag and polarons are left out, and whether the crystal can be so doped or so heated isn't calculated.", "The remaining notes are on the crystal's structure and ground state.", "The gap in r²SCAN+rVV10 is typically 20 to 30% too narrow, by our tests."], "caution": "The crystal's structure or ground state is in some doubt; see the notes after the results.", "structure": {"cell": {"a": 8.323, "b": 7.207, "c": 6.699}, "sites": [["Mg", "2a", 0, 0.1541, 0], ["Mg", "2a", 0, 0.8302, 0.4823], ["Mg", "4b", 0.2429, 0.6712, 0.0006], ["Se", "2a", 0, 0.163, 0.6161], ["Se", "4b", 0.2492, 0.3322, 0.1167], ["S", "2a", 0, 0.8316, 0.1162]], "relaxed_in": "r²SCAN+rVV10", "starting_structure": "a calculated one from the Alexandria database"}, "values": {"net_doping_per_cm3": [1e+18, 1e+19, 1e+20, 1e+21], "seebeck_coefficient_microvolt_per_K": {"300 K": [561, 366, 192, 65], "600 K": [678, 480, 288, 120], "900 K": [739, 540, 344, 163]}, "seebeck_coefficient_with_scattering_by_density_of_states_microvolt_per_K": {"300 K": [468, 274, 112, 27], "600 K": [592, 395, 207, 60], "900 K": [659, 461, 266, 94]}, "seebeck_coefficient_by_axis_microvolt_per_K": {"a": {"300 K": [596, 400, 218, 62], "600 K": [693, 495, 300, 121], "900 K": [746, 548, 351, 166]}, "b": {"300 K": [605, 408, 224, 67], "600 K": [695, 497, 300, 116], "900 K": [741, 543, 346, 156]}, "c": {"300 K": [535, 340, 168, 67], "600 K": [663, 465, 275, 123], "900 K": [733, 535, 340, 165]}}, "conductivity_over_relaxation_time_1e18_per_ohm_m_s": {"300 K": [0.019, 0.19, 1.7, 13], "600 K": [0.014, 0.14, 1.4, 12], "900 K": [0.012, 0.12, 1.1, 9.9]}, "conductivity_over_relaxation_time_by_axis_1e18_per_ohm_m_s": {"a": {"300 K": [0.012, 0.12, 1.2, 11], "600 K": [0.011, 0.11, 1.1, 9.8], "900 K": [0.0096, 0.096, 0.95, 8.4]}, "b": {"300 K": [0.01, 0.1, 1.1, 11], "600 K": [0.01, 0.1, 1.0, 8.9], "900 K": [0.0085, 0.085, 0.84, 7.4]}, "c": {"300 K": [0.034, 0.33, 2.8, 17], "600 K": [0.022, 0.22, 2.1, 16], "900 K": [0.017, 0.17, 1.7, 14]}}, "fermi_level_below_the_valence_band_top_eV": {"300 K": [-0.1, -0.04, 0.03, 0.16], "600 K": [-0.27, -0.15, -0.03, 0.14], "900 K": [-0.47, -0.3, -0.11, 0.1]}, "conductivity_mass_in_electron_masses": {"300 K": [1.5, 1.5, 1.7, 2.1], "600 K": [2.0, 2.0, 2.0, 2.4], "900 K": [2.4, 2.4, 2.5, 2.8]}, "seebeck_mass_in_electron_masses": {"300 K": [1.7, 1.7, 1.9, 2.2], "600 K": [2.1, 2.1, 2.1, 2.3], "900 K": [2.2, 2.2, 2.2, 2.3]}, "highest_power_factor_over_relaxation_time_1e10_W_per_m_K2_s": {"300 K": 7.4, "600 K": 18, "900 K": 26}, "doping_at_that_power_factor_per_cm3": {"300 K": 4e+20, "600 K": 6e+20, "900 K": 1e+21}, "seebeck_coefficient_at_that_power_factor_microvolt_per_K": {"300 K": 118, "600 K": 153, "900 K": 166}, "gap_of_these_bands_eV": 3.77}, "ground_state": {"method": "r²SCAN+rVV10", "program": "dft", "energy_above_hull_meV_per_atom": 29, "magnetic_order": "none"}, "notes_on_the_results": {"notes": ["The bands are r²SCAN's, corrected by a fit to HSE06's own levels at 36 k-points. Near the edges the fit misses a point that is left out of it by about 2 meV, on average.", "The bands have a gap of 3.77 eV, against a gap of 3.47 eV in r²SCAN with spin–orbit coupling.", "Within 0.3 eV of their top, the valence bands have maxima at Γ (one valley), at Γ (one valley, 0.05 eV lower), at the zone-boundary point k = (0, 0.5, 0) (one valley, 0.22 eV lower), at the zone-boundary point k = (0.5, 0, 0) (one valley, in one spin–orbit branch, 0.23 eV lower) and further off at other points. Here k is in the reciprocal axes of the conventional cell. Valleys with a barrier of under 15 meV between them count as one. Where the coupling parts the spins, a valley that is named for a point may lie beside it. Where two bands cross, the interpolation can make the crossing look like a valley.", "The sums count the calculated bands' states within 1.2 eV of the band edges, with BoltzTraP2's limit on the Fermi function's argument (fd._FD_XMAX) set to 60. For the second set, our script finds the mean squared velocity at each energy in bins of 0.005 meV, on up to eight randomly shifted k-meshes.", "BoltzTraP2 interpolated the bands from 281 k-points that symmetry leaves distinct, and misses further points near the edges by about 1 meV. The crystal's lattice planes lie up to 8.3 Å apart, so each k-point near a band edge was put on a line of 12 across the zone, at right angles to those planes. As a check, the sums were repeated with lines of half as many, and with a Fourier series that is smoother from one line to the next, each time with other random shifts. That changes the given tables of Seebeck coefficients and conductivities by 3% or less, with a coefficient's size taken as at least 86 μV/K and at most 500.", "The remaining notes are on the crystal's structure and ground state.", "Learned potentials relaxed some other structures of this formula and put them higher, and DFT didn't calculate them, so one may still be lower."]}, "run_times": {"this_property": ["r²SCAN single point, 2 runs (16 atoms): 16 s (24 k-points) and 39 s (96 k-points) on 4 vCPUs (AMD EPYC).", "r²SCAN single point with band energies (16 atoms, 24 k-points, bands at 72 k-points): 21 s on 16 vCPUs (AMD EPYC).", "r²SCAN single point with band energies, 2 runs (16 atoms, 24 k-points): 16 s (bands at 5 k-points) and 19 s (bands at 9 k-points) on 4 vCPUs (AMD EPYC).", "r²SCAN+SOC single point with band energies, 7 runs (16 atoms, 24 k-points): from 30 s (bands at 6 k-points) to 1.8 min (bands at 64 k-points) on 16 vCPUs, summing to 8.3 min.", "Gaussian-process model of a hybrid's correction to the bands, 3 runs: 1 to 2 s each on 4 vCPUs (AMD EPYC), summing to 4 s.", "HSE06+SOC single point with band energies, 4 runs (16 atoms, 12 k-points, light settings): from 2.2 min (bands at 6 k-points) to 4.8 min (bands at 9 k-points) on 32 vCPUs (AMD EPYC), summing to 14 min.", "BoltzTraP2, band interpolation and Boltzmann transport, 3 runs (16 atoms, 28 bands): from 47 s (193 irreducible k-points) to 65 s (281 irreducible k-points) on 4 vCPUs (AMD EPYC), summing to 2.9 min.", "BoltzTraP2, band interpolation and search for valleys (16 atoms, 28 bands, 96 irreducible k-points): 5 s on 4 vCPUs (AMD EPYC).", "Together these used 9.8 vCPU-hours."]}}